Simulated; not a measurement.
{"property": "adsorption energy", "adsorbate": "F", "adsorbate_name": "fluorine atom", "adsorbate_formula": "F", "surface": "bare Ti(0001)", "series": ["Adsorption of single atoms on bare Ti(0001), changing the element", "Adsorption of the radicals CH3, NH2, OH and F on bare Ti(0001), changing the element", "Adsorption of F on the close-packed faces of bare metals, changing the metal"], "definition": "The energy of the slab with one adsorbate, less those of the relaxed clean slab and the free adsorbate, so that a negative one means binding. It has no zero-point, thermal or spin–orbit term.", "method": "Plane-wave PAW DFT, with a dipole correction and Gaussian smearing of 0.2 eV, extrapolated to none. r²SCAN+rVV10 relaxed the slabs at a cutoff of 570 eV with a shifted 2×2 mesh, and their energies are single points with a Γ-centred 3×3 mesh. rev-vdW-DF2, vdW-DF2 and RPBE each relaxed the lowest structure and its references again, with no search of its own (so a looser form may be lower in it) and with the slab scaled to its own lattice, at 510 eV (570 for vdW-DF2). The free adsorbate is in a box, at Γ with 0.01 eV of smearing. The DFT code's cutoffs are the middle of a smooth edge, and its single points have its search for lower electronic states. Its runs with the adsorbate are spin-polarised, with a free moment.", "slab": "The slab was cut from the bulk crystal, with 4 atomic layers. The lowest 2 are held at the bulk's places. Its cell has 64 Ti, and one adsorbate on one side, which is 0.84 per nm².", "search": "The learned potential PET-MAD with D3 and another learned potential proposed poses from 128 starts and 8 further moves. DFT took a few steps in 3 trials, and went on to relax 2. The search didn't look for reactions with the surface or for sites beneath it, which may lie lower. Starts were put in contact, so a barrier may lie between the gas and a structure here.", "known_errors": "Against 21 measured energies of atoms, CH₃, CO and NO on late transition metals, most at a higher coverage than ours, r²SCAN+rVV10 failed our check. It missed them by 0.55 eV on average (23% of their mean), always binding too strongly, and changes between like cases by 0.14 eV (38%). The other methods' errors in the energies were 20% in rev-vdW-DF2, 8% in vdW-DF2 and 8% in RPBE. For CO and NO alone r²SCAN+rVV10's error was 51%, and it put CO on another site on 4 of 5 metals where it is measured on top. None of those adsorbates had F. Against the RPA on its own structures, on Cu, Ru, Mo and TiN, r²SCAN+rVV10 bound molecules more strongly by 0.42 eV on average (44%, in 38 cases), and atoms and radicals by 0.45 eV (12%, in 17). rev-vdW-DF2 did so by 21% and 13%. In 70 random cases, two searches that were at least as thorough as this one differed by over 0.05 eV in five (by up to 1.2 eV, or about 50%), and in a sixth only one of them found a minimum with the molecule whole. So a lower structure is missed in a few per cent or more. In 25 cases, 1.3 to 2 times the area moved the energy by 0.02 eV on average (1%), and 0.19 at most. On ten metallic faces two more held layers moved CO's and O's energies by 0.06 eV on average (2%), and by 0.13 at most.", "notes": ["This slab's lowest state is magnetic in r²SCAN+rVV10, and more weakly so in RPBE, which wasn't checked against a measurement.", "That magnetism lowers the clean slab by 3.4 eV in r²SCAN+rVV10, which is probably much exaggerated."], "doubts": ["Some of these results are doubtful; see the notes after them."], "adsorption_energy_eV": {"r²SCAN+rVV10": -6.58, "rev-vdW-DF2": -6.75, "vdW-DF2": -6.55, "RPBE": -6.13}, "the_same_from_half_of_F2_eV": {"r²SCAN+rVV10": -5.72, "rev-vdW-DF2": -5.57, "vdW-DF2": -5.64, "RPBE": -5.15}, "in_r²SCAN+rVV10": {"geometry": {"about": "A bond here is a distance within 0.4 Å of the sum of two covalent radii, or 0.3 Å with H.", "binding": "It is bonded to 3 Ti of the surface, in a hollow with no atom of the next layer beneath it.", "bonds_to_the_surface": {"adsorbate F to surface Ti": {"ang": [2.08, 2.08, 2.08], "bond_index_ICOBI": [0.25, 0.25, 0.25]}}, "height_of_its_lowest_F_over_the_outermost_Ti_ang": 1.27, "largest_move_in_the_slab_but_for_H_ang": {"Ti": 0.08}, "shortest_distance_to_its_periodic_images_ang": 11.71}, "parts_of_the_energy_eV": {"straining_the_slab": 0.05, "joining_the_two_in_those_shapes": -6.63}, "rVV10's_term_within_the_whole_eV": -0.08, "bader_charges_e": {"warning": "Some basins in these runs were ill defined or lay off the nuclei, so these charges are less sure than usual.", "net_on_the_adsorbate's_atoms": -0.82, "at_its_closest_bonds_before_and_after": {"surface Ti": [-0.14, 0.08]}}, "work_function_clean_and_covered_eV": [4.06, 4.03], "d_band_centre_of_the_clean_site_from_the_fermi_level_eV": {"Ti": 1.1}, "moments_muB": {"free_adsorbate": 1.0, "clean_slab": 0.57, "slab_with_the_adsorbate": 1.96, "of_which_on_the_adsorbate_by_hirshfeld": -0.07, "sum_of_the_slab's_atoms'_sizes_clean_and_covered": [64.8, 61.9]}, "vibrations": {"about": "Harmonic and unscaled. The slab is fixed but for atoms bonded to the adsorbate (unless 6.5 or more times as heavy as their partner), so some modes are partly the slab's. The zero-point change is with all of it fixed. The adsorbed list has only modes with over 12% of their kinetic energy on the adsorbate. Modes against the surface are rough, and those under 100 cm⁻¹ aren't listed.", "adsorbed_per_cm": [410], "change_of_zero_point_energy_on_adsorption_eV": 0.05}, "other_relaxed_structures": [{"binding": "It is bonded to 3 Ti of the surface, in a hollow with an atom of the next layer beneath it.", "closest_bonds": ["adsorbate F to surface Ti, 2.10 Å", "adsorbate F to surface Ti, 2.10 Å"], "energy_from_the_same_zero_eV": -6.4}], "structure": {"about": "In Å, from the slab's nearest atom, with z along the outward normal.", "cell_ang": [[11.71, 0.0, 0.0], [-5.855, 10.141, 0.0], [0.0, 0.0, 24.0]], "adsorbate": ["F -1.46 -0.84 1.21"], "nearest_atoms_of_the_slab": ["Ti 0.00 0.00 0.00", "Ti -2.93 0.00 0.00", "Ti -1.46 -2.54 0.00", "Ti 1.50 -2.56 -0.12", "Ti -1.46 2.58 -0.12", "Ti -4.43 -2.56 -0.12", "Ti -0.01 -1.68 -2.23", "Ti -1.46 0.82 -2.23", "Ti -2.91 -1.68 -2.23", "Ti 1.46 2.53 -0.07"]}}, "as_the_other_functionals_relaxed_it": {"rev-vdW-DF2": {"lattice_longer_by_percent": -0.4, "bond_from_its_F_to_Ti_ang": 2.09}, "vdW-DF2": {"lattice_longer_by_percent": 1.6, "bond_from_its_F_to_Ti_ang": 2.14}, "RPBE": {"lattice_longer_by_percent": 1.4, "bond_from_its_F_to_Ti_ang": 2.12}}, "orbital_levels_from_the_vacuum_eV": {"about": "An empty level within 1.2 eV of the vacuum is left out.", "r²SCAN+rVV10": {"free_adsorbate": {"highest_filled": -10.74, "lowest_empty": -8.07}}}, "notes_on_the_results": {"doubts": ["In rev-vdW-DF2, the DFT code gave the warning unconfirmed_state for the slab with the adsorbate.", "In rev-vdW-DF2, the DFT code gave the warning unconfirmed_state for the clean slab."]}, "runs_below": "They are those on the slab with its adsorbate, and any that ran out of memory. The references' had like inputs, and are left out with their warnings. The first steps were stopped after six on purpose, which the DFT code can call a failure.", "run_times": ["relaxations with a learned potential, and not DFT (65 atoms): 4 s on one shared H100.", "search for poses with the learned potential PET-MAD-S 1.6.0 and D3 (65 atoms): 373 s on 16 vCPUs (AMD EPYC).", "r²SCAN+rVV10 first steps from several poses in the DFT code (65 atoms): 1,066 s on 8 vCPUs (AMD EPYC).", "r²SCAN+rVV10 forces at displaced structures, for vibrations, in the DFT code (65 atoms): 4,621 s on 8 vCPUs (AMD EPYC).", "r²SCAN+rVV10 single point, 2 runs (65 atoms): 539 to 980 s each on 16 vCPUs (AMD EPYC).", "rev-vdW-DF2 relaxation (65 atoms): 682 s on 8 vCPUs (AMD EPYC).", "rev-vdW-DF2 single point (65 atoms): 686 s on 16 vCPUs (AMD EPYC).", "vdW-DF2 relaxation (65 atoms): 565 s on 8 vCPUs (AMD EPYC).", "vdW-DF2 single point (65 atoms): 600 s on 16 vCPUs (AMD EPYC).", "RPBE relaxation (65 atoms): 203 s on 8 vCPUs (AMD EPYC).", "RPBE single point (65 atoms): 457 s on 16 vCPUs (AMD EPYC)."]}